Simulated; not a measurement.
{"formula": "TaRhGe", "space_group": "P-6m2", "property": "band gap", "method": {"name": "HSE06, without phonons or spin–orbit coupling", "program": "dft", "known_error": "In our tests HSE06 closed several narrow gaps, of up to 0.3 eV, and an optical one of 0.75 eV. A zero can also be false where the real crystal has a lower symmetry."}, "caution": "The crystal's structure or ground state is in some doubt; see the notes after the results.", "structure": {"cell": {"a": 4.286, "c": 2.861}, "sites": [["Ta", "1a", 0, 0, 0], ["Rh", "1d", "1/3", "2/3", 0.5], ["Ge", "1f", "2/3", "1/3", 0.5]], "relaxed_in": "r²SCAN", "starting_structure": "a calculated one from the Alexandria database"}, "values": {"band_gap_eV": 0.0, "band_gap_with_spin_orbit_eV": null}, "ground_state": {"method": "r²SCAN", "program": "dft", "energy_above_hull_meV_per_atom": 86, "band_gap_eV": 0.0, "band_gap_with_spin_orbit_eV": 0.0, "magnetic_order": "none"}, "notes_on_the_results": {"notes": ["HSE06 with spin–orbit coupling wasn't run, since so plain a metal would have no gap with it either.", "The remaining notes are on the crystal's structure and ground state.", "The crystal lies 86 meV per atom above another structure of this formula, one built by analogy with a form of TaRhSn, in space group F-43m.", "Another structure of this formula, one from the Materials Project in space group Pnma, lies 59 meV per atom below the crystal."]}, "run_times": {"this_property": ["HSE06 single point with band energies (3 atoms, 490 k-points, bands at 6 k-points): 22 s on 16 vCPUs (Intel Xeon)."]}}